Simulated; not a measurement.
{"formula": "BaRhSi3", "space_group": "I4mm", "property": "electric field gradients and quadrupole couplings", "method": {"name": "r²SCAN", "program": "dft", "known_error": "In our tests on 74 crystals, 83 quadrupole couplings of various elements lay typically 10% from the measured ones, and within 25% four times in five, though small ones can be far off."}, "notes": ["The gradients are for atoms at rest. Vzz is the tensor's principal value of largest size. A coupling is the size of eQVzz/h, for the isotope's tabulated quadrupole moment Q (Stone, IAEA, INDC(NDS)-0833, 2021). A site's number counts its element's sites in the structure's order."], "caution": "Some of these results are doubtful; see the notes after them.", "values": {"sites": {"Ba": {"Vzz_1e21_V_per_m2": 2.7, "asymmetry": 0.0, "Vzz_axis": "along c (towards a neighbouring Rh)", "isotope": "137Ba", "quadrupole_coupling_size_MHz": 15.4, "highest_NQR_line_MHz": 7.7}, "Rh": {"Vzz_1e21_V_per_m2": -2.06, "asymmetry": 0.0}, "Si1": {"Vzz_1e21_V_per_m2": -2.25, "asymmetry": 0.0}, "Si2": {"Vzz_1e21_V_per_m2": 5.17, "asymmetry": 0.4}}}, "structure": {"cell": {"a": 4.353, "c": 10.227}, "sites": [["Ba", "2a", 0, 0, 0], ["Rh", "2a", 0, 0, 0.3495], ["Si", "2a", 0, 0, 0.6036], ["Si", "4b", 0, 0.5, 0.2456]], "relaxed_in": "r²SCAN", "starting_structure": "a calculated one from the Alexandria database"}, "ground_state": {"method": "r²SCAN", "program": "dft", "energy_above_hull_meV_per_atom": 73, "magnetic_order": "none"}, "notes_on_the_results": {"notes": ["At Rh, Si1 and Si2, a coarser mesh of k-points may change the gradient by up to a quarter, or by 0.04 × 10²¹ V/m² where it is small."]}, "run_times": {"this_property": ["r²SCAN single point with electric field gradients, 2 runs (5 atoms): 18 s (2,025 k-points) and 33 s (4,000 k-points) on 4 vCPUs (AMD EPYC)."]}}